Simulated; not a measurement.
{"formula": "LaYTe6", "space_group": "Amm2", "property": "band gap", "method": {"name": "HSE06, without phonons or spin–orbit coupling, but for the values that name the coupling", "program": "dft", "known_error": "In our tests HSE06 closed several narrow gaps, of up to 0.3 eV, and an optical one of 0.75 eV. A zero can also be false where the real crystal has a lower symmetry."}, "notes": ["The calculation keeps the crystal's symmetry, so it could miss a gap that needs orbitals or charges to order, or atoms to pair."], "values": {"band_gap_eV": 0.0, "band_gap_with_spin_orbit_eV": 0.0}, "structure": {"cell": {"a": 4.396, "b": 4.331, "c": 26.181}, "sites": [["La", "2a", 0, 0, 0], ["Y", "2b", 0.5, 0, 0.3389], ["Te", "2a", 0, 0, 0.2431], ["Te", "2a", 0, 0, 0.6002], ["Te", "2a", 0, 0, 0.8724], ["Te", "2b", 0.5, 0, 0.0999], ["Te", "2b", 0.5, 0, 0.4617], ["Te", "2b", 0.5, 0, 0.7432]], "relaxed_in": "r²SCAN+rVV10", "starting_structure": "a calculated one from the Alexandria database"}, "ground_state": {"method": "r²SCAN+rVV10", "program": "dft", "energy_above_hull_meV_per_atom": 7, "band_gap_eV": 0.0, "band_gap_with_spin_orbit_eV": 0.0, "magnetic_order": "none"}, "notes_on_the_results": {"notes": ["When HSE06 is made self-consistent with spin–orbit coupling, there is still no gap."]}, "run_times": {"this_property": ["HSE06 single point with band energies (8 atoms, 100 k-points, bands at 10 k-points): 37 s on 16 vCPUs (AMD EPYC).", "r²SCAN+SOC single point with band energies (8 atoms, 120 k-points, with a search for the band edges over many further k-points): 15 s on 16 vCPUs (AMD EPYC).", "HSE06+SOC single point with band energies (8 atoms, 100 k-points, bands at 4 k-points): 4.1 min on 32 vCPUs (AMD EPYC).", "r²SCAN single point, 2 runs (8 atoms): 12 s (60 k-points) and 40 s (495 k-points) on 4 vCPUs (AMD EPYC).", "r²SCAN single point with band energies (8 atoms, 243 k-points, bands at 182 k-points): 14 s on 16 vCPUs (AMD EPYC).", "Together these used 2.5 vCPU-hours."]}}